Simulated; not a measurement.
{"material": "amorphous Al₅₃B₂₆Na₁₂Si₉ oxide", "family": "silicate glasses and oxynitrides", "design": {"base": "Al", "second": "Si", "second_percent": 9, "third": "B", "third_percent": 26, "fourth": "Na", "fourth_percent": 12, "nitrogen": 0}, "nominal_atomic_percent": {"Al": 21.86, "B": 10.72, "Na": 4.95, "O": 58.76, "Si": 3.71}, "method": "One cell of this glass, which learned potentials quenched from the melt and DFT then relaxed. One cell's values scatter about the glass's. Springs kept the hot anions from pairing. So fast a quench leaves more disorder than a real glass has, and the composition may really crystallise or unmix. VASP then calculated the cells in r²SCAN+rVV10 at one k-point, without spin. A cell counts as relaxed if no force is over 0.15 eV/Å. A learned potential proposes how the ions follow a strain or a field, and directions in which it slides are pinned. That can leave one cell's modulus a fifth too high. The moduli are Voigt's averages, an upper bound. Neighbours are counted within 1.32 times the cation's usual distance to its three nearest anions, and their means are over the cations. The mean bond length averages each kind of bond's median. The formation energy is from the elements' crystals and molecules, whose runs had their own cutoff and k-meshes, with no correction. The electrons' responses are plain r²SCAN's. The spectrum is of independent electrons on a finer mesh, with the empty bands raised by HSE06's shift. Tauc's line is fitted where α is 30,000 to 200,000 per cm, and no gap is given where it ends well below the cells' lowest transitions. The index is at 633 nm, from ε∞ in a finite field, with that spectrum's dispersion.", "check_against_measurements": {"summary": "Against measurements on dense films and bulk glasses of oxides and oxynitrides, this method's mean error, and its root-mean-square error in a change, were: density 1% low and 5% (45 cases); Young's modulus 18% low and 21% (29 cases); index 1% high and 3% (34 cases); dielectric constant κ 3% low and 37% (76 cases); Tauc gap 13% low and 23% (31 cases, and 1 with no value). Over amorphous materials of all sorts, they were 1% high and 2% for 50 bond lengths, and 1% high and 13% for 53 coordination numbers. No formation energy or thermal conductivity was compared.", "properties": {"density": {"bar": "met", "least_change_taken_as_resolved": "12%"}, "Young's modulus": {"bar": "missed, with an error in a change of 21% (23% among films), against a bar of 11% and 64% for predicting no change", "least_change_taken_as_resolved": "26%"}, "refractive index": {"bar": "missed, with an error in a change of 4.1% among films, against a bar of 3.5% and 19% for predicting no change", "least_change_taken_as_resolved": "7%"}, "dielectric constant κ": {"bar": "missed, with an error in a change of 37% (45% among films), against a bar of 15% and 90% for predicting no change", "least_change_taken_as_resolved": "57%"}, "Tauc gap": {"bar": "missed, with an error in a change of 23%, against a bar of 9% and 39% for predicting no change", "least_change_taken_as_resolved": "26%"}, "mean bond length": {"bar": "missed, with an error in a change of 2.7% among films, against a bar of 2% and 22% for predicting no change", "least_change_taken_as_resolved": "4%"}, "mean coordination number": {"bar": "missed, with an error in a change of 13% (15% among films), against a bar of 10% and 69% for predicting no change", "least_change_taken_as_resolved": "17%"}}}, "atoms_in_the_cell": {"Al": 22, "B": 11, "Na": 5, "O": 60, "Si": 4}, "density_g_per_cm3": 2.552, "youngs_modulus_gpa": 62.08, "mean_coordination": 4.095, "mean_bond_length_angstrom": 1.823, "formation_energy_ev_per_atom": -2.919, "static_dielectric_constant": 6.75, "refractive_index": 1.561, "tauc_gap_ev": 6.132, "bulk_modulus_gpa": 45.044, "shear_modulus_gpa": 24.435, "electronic_dielectric_constant": 2.404, "hse06_gap_between_levels_at_gamma_ev": 5.579, "failures": [], "structure_from_the_learned_potential": {"cubic_cell_side_angstrom": 10.77, "positions_angstrom": {"Al": [[5.18, 8.591, 6.716], [3.725, 3.825, 3.738], [1.424, 6.038, 8.028], [3.267, 5.988, 1.278], [3.591, 7.523, 9.472], [1.66, 2.173, 5.772], [2.434, 8.789, 5.761], [9.475, 5.28, 9.824], [6.517, 10.627, 2.944], [1.019, 9.223, 8.582], [4.285, 6.033, 6.696], [1.0, 9.258, 2.687], [9.317, 7.693, 1.45], [0.266, 10.17, 5.452], [7.13, 6.696, 5.073], [9.781, 1.222, 3.692], [3.719, 8.954, 1.606], [1.009, 4.406, 0.019], [0.695, 6.084, 2.653], [6.199, 1.481, 0.088], [3.508, 2.976, 0.935], [5.875, 9.136, 0.221]], "B": [[8.763, 8.896, 5.242], [9.181, 10.25, 2.07], [6.247, 3.817, 7.225], [6.856, 6.634, 1.176], [5.198, 2.192, 2.508], [1.324, 1.033, 8.218], [2.738, 6.097, 4.778], [7.43, 3.29, 9.363], [10.393, 2.583, 7.316], [9.666, 7.688, 9.451], [6.704, 10.688, 5.912]], "Na": [[7.946, 0.198, 8.623], [1.109, 0.861, 0.618], [3.668, 3.269, 8.477], [10.153, 4.619, 5.121], [5.847, 5.689, 9.501]], "O": [[0.211, 6.388, 6.803], [3.846, 5.281, 4.8], [8.793, 2.348, 4.643], [7.961, 4.556, 9.437], [3.876, 1.981, 2.407], [2.804, 2.831, 4.745], [7.934, 3.762, 2.088], [10.486, 10.518, 2.489], [1.641, 5.865, 4.051], [4.614, 7.505, 8.049], [0.054, 7.738, 2.386], [9.376, 10.092, 4.914], [9.683, 6.963, 10.639], [5.626, 7.1, 5.854], [10.125, 5.004, 2.888], [10.212, 2.366, 2.377], [6.528, 3.027, 8.344], [2.839, 7.092, 5.727], [4.145, 8.805, 10.612], [1.506, 0.031, 9.151], [1.354, 9.207, 4.398], [7.465, 0.931, 6.482], [0.474, 1.058, 4.933], [5.468, 9.515, 1.978], [3.873, 9.542, 6.154], [6.551, 9.653, 6.781], [4.811, 2.53, 10.66], [6.058, 5.508, 1.439], [2.007, 3.01, 0.064], [6.256, 10.767, 4.629], [6.144, 1.368, 1.972], [0.021, 1.583, 8.199], [7.891, 8.221, 4.487], [8.276, 0.241, 2.732], [7.631, 2.304, 10.264], [8.853, 9.325, 1.167], [5.56, 3.392, 3.166], [9.105, 6.805, 8.519], [2.894, 5.302, 7.608], [2.272, 9.883, 1.731], [1.084, 9.442, 6.829], [6.55, 7.507, 0.167], [10.026, 4.174, 0.445], [0.466, 3.262, 6.518], [3.383, 7.398, 2.254], [8.432, 5.975, 6.073], [7.986, 6.727, 1.907], [2.234, 1.437, 7.304], [6.853, 5.431, 3.975], [9.286, 8.411, 6.444], [0.436, 5.11, 9.245], [1.462, 5.693, 1.125], [9.036, 2.805, 7.253], [5.401, 4.821, 7.381], [6.426, 10.608, 10.321], [6.792, 3.441, 6.028], [10.17, 8.883, 9.209], [3.505, 4.411, 2.037], [1.894, 7.693, 8.845], [3.725, 6.045, 10.382]], "Si": [[8.02, 2.38, 6.029], [9.461, 6.865, 6.882], [6.69, 4.589, 2.682], [9.551, 3.774, 2.003]]}}, "structure_relaxed_by_dft": {"cubic_cell_side_angstrom": 10.732, "positions_angstrom": {"Al": [[5.168, 8.59, 6.695], [3.731, 3.82, 3.748], [1.413, 6.019, 7.992], [3.235, 5.953, 1.283], [3.574, 7.483, 9.443], [1.702, 2.148, 5.775], [2.424, 8.786, 5.758], [9.428, 5.26, 9.784], [6.505, 10.568, 2.949], [1.021, 9.214, 8.593], [4.274, 6.04, 6.668], [0.995, 9.207, 2.7], [9.275, 7.658, 1.436], [0.239, 10.126, 5.473], [7.078, 6.703, 4.993], [9.757, 1.18, 3.701], [3.722, 8.898, 1.635], [0.992, 4.383, 10.731], [0.67, 6.04, 2.658], [6.186, 1.459, 0.079], [3.497, 2.972, 0.911], [5.858, 9.078, 0.216]], "B": [[8.723, 8.916, 5.155], [9.15, 10.212, 2.034], [6.23, 3.829, 7.188], [6.831, 6.575, 1.143], [5.144, 2.13, 2.481], [1.336, 1.061, 8.247], [2.709, 6.078, 4.78], [7.407, 3.265, 9.325], [10.392, 2.626, 7.301], [9.594, 7.683, 9.393], [6.704, 10.684, 5.916]], "Na": [[7.968, 0.164, 8.621], [1.121, 0.878, 0.705], [3.654, 3.242, 8.442], [10.11, 4.591, 5.122], [5.797, 5.576, 9.524]], "O": [[0.203, 6.371, 6.768], [3.824, 5.264, 4.81], [8.796, 2.349, 4.627], [7.913, 4.544, 9.418], [3.828, 1.922, 2.338], [2.87, 2.762, 4.741], [7.894, 3.698, 2.09], [10.452, 10.461, 2.479], [1.611, 5.823, 4.056], [4.588, 7.503, 8.017], [0.042, 7.696, 2.381], [9.321, 10.138, 4.869], [9.62, 6.942, 10.576], [5.596, 7.116, 5.804], [10.069, 4.956, 2.892], [10.193, 2.318, 2.363], [6.501, 3.02, 8.301], [2.819, 7.087, 5.719], [4.125, 8.744, 10.599], [1.497, 0.056, 9.182], [1.31, 9.153, 4.414], [7.482, 0.954, 6.495], [0.504, 1.046, 4.946], [5.473, 9.434, 1.988], [3.871, 9.548, 6.117], [6.557, 9.632, 6.775], [4.826, 2.553, 10.621], [6.04, 5.433, 1.383], [2.004, 2.999, 0.035], [6.253, 0.047, 4.632], [6.104, 1.318, 1.952], [0.029, 1.625, 8.201], [7.844, 8.237, 4.406], [8.244, 0.239, 2.699], [7.626, 2.26, 10.204], [8.82, 9.287, 1.125], [5.514, 3.335, 3.148], [9.033, 6.819, 8.443], [2.89, 5.293, 7.581], [2.274, 9.823, 1.753], [1.1, 9.448, 6.845], [6.527, 7.449, 0.131], [9.98, 4.149, 0.44], [0.526, 3.274, 6.497], [3.38, 7.339, 2.281], [8.391, 6.004, 5.983], [7.95, 6.682, 1.894], [2.261, 1.461, 7.341], [6.75, 5.422, 3.926], [9.305, 8.421, 6.334], [0.416, 5.097, 9.198], [1.436, 5.656, 1.128], [9.039, 2.884, 7.214], [5.396, 4.841, 7.353], [6.387, 10.551, 10.265], [6.78, 3.451, 5.99], [10.113, 8.878, 9.162], [3.478, 4.383, 2.047], [1.872, 7.663, 8.832], [3.683, 6.0, 10.349]], "Si": [[8.02, 2.402, 6.013], [9.424, 6.873, 6.816], [6.643, 4.532, 2.658], [9.512, 3.723, 1.994]]}}, "run_times": ["melt and quench on the learned potential PET-MAD-S 1.6 (with VASP's single points, to correct its pressure), 6 runs (97 to 102 atoms): 5,121 to 8,790 s each on 4 vCPUs (AMD EPYC).", "r²SCAN+rVV10 relaxation in VASP, 6 runs (97 to 102 atoms): 332 to 1,065 s each on 16 vCPUs (AMD EPYC, Intel Xeon).", "r²SCAN response to a field in VASP, 4 runs (97 to 102 atoms): 527 to 1,454 s each on 16 vCPUs (AMD EPYC, Intel Xeon).", "r²SCAN+rVV10 force constants in VASP, 4 runs (97 to 102 atoms): 799 to 1,468 s each on 16 vCPUs (AMD EPYC).", "r²SCAN+rVV10 elastic constants in VASP, 6 runs (97 to 102 atoms): 1,076 to 2,509 s each on 16 vCPUs (AMD EPYC, Intel Xeon).", "HSE06 levels in VASP, 4 runs (97 to 102 atoms): 78 to 185 s each on 16 vCPUs (Intel Xeon).", "r²SCAN optical spectrum in VASP, 4 runs (97 to 102 atoms): 510 to 1,225 s each on 16 vCPUs (AMD EPYC, Intel Xeon)."]}